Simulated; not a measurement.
{"formula": "AlF3", "space_group": "R-3c", "property": "a dopant's or impurity's charge states, levels and formation energy", "of": {"defect": "interstitial Li"}, "series": ["Guests between the atoms in AlF3 (R-3c)", "Li between the atoms in different crystals"], "results": {"r²SCAN": {"method": {"name": "r²SCAN supercell at one k-point, searched from several starting structures in PBEsol, corrected for its size, and set against HSE06's band edges, with the energies of the states that are stable or nearly so from a larger supercell of 152 atoms", "program": "VASP 6.6.1 for the supercells and the alignment of the band edges, and our DFT code for the host's permittivities, gap in HSE06 and competing phases, with our own scripts for the search, the relaxations and the size correction", "known_error": "As it's run here, against 10 measured levels of interstitials (all in Si or Ge), this method was 0.08 eV off on average, or 7% of the gap (18% at worst), where guessing mid-gap is 27% off. Any that it didn't find in the gap (2) count as at its edge. That passed our mark. The tests of the method as it's run here weren't blind: the calculation, and our rules for which values count, were refined after results on those cases had been seen, though nothing was fitted to them. Formation energies were checked only for 8 interstitial 3d metals in Si, and were 0.43 eV (16%) from measured ones on average, and mostly too low.", "formation_energies": "They are VASP's, all lowered by 0.02 eV, which is our DFT code's difference from it on single points at a charge of +1, each with its own elements. That is because VASP's PAW files here are lighter."}, "values": {"host_band_gap_in_HSE06_eV": 10.52, "stable_charges": [1, 0], "further_charges_may_be_stable": true, "transition_levels": [{"charges": "+1/0", "above_valence_band_eV": null, "below_conduction_band_eV": null}], "formation_energy_with_fermi_level_at_valence_band_top_eV": {"+1": -6.43, "0": null}, "formation_energy_with_fermi_level_in_mid_gap_eV": -1.17, "growth_for_these_energies": {"favours_the_defect": "most", "chemical_potentials_from_elements_at_0_K_eV": {"Li": -1.27}, "in_equilibrium_with": ["elemental Al", "solid Li₃AlF₆ from the Materials Project"]}}, "bader_charges": {"method": "Bader's partition of r²SCAN's density in our DFT code, on VASP's structures and spins, in units of e. They are usually much smaller than formal charges.", "by_the_cell's_charge": {"+1": {"guest": 0.93, "nearest_neighbours": [{"element": "F", "count": 6, "mean_charge": -0.89, "in_the_perfect_crystal": -0.89}]}}}, "second_code": {"method": "Our DFT code repeated the stable states in r²SCAN as single points on VASP's structures and spins, with its own PAW files and its own energies of the elements. It then searched each for a lower electronic state, with the spin free and the atoms held. The structures, the band edges, any change in a larger supercell and any hydrogen-like estimate are taken from the first calculation, so those aren't checked.", "formation_energy_from_the_elements_in_mid_gap": {"VASP_eV": -2.42, "dft_eV": -2.44, "difference_as_percent": -0.7}, "search_by_charge": {"+1": "It found no state more than 0.05 eV lower."}}}, "HSE06": {"method": {"name": "HSE06 supercell at one k-point, with the atoms relaxed from where r²SCAN left them after a search in PBEsol, and corrected for its size, with r²SCAN's changes of energy in a larger supercell of 152 atoms", "program": "Our DFT code, after the semilocal runs in VASP 6.6.1, with our own scripts for the search, the relaxations and the size correction", "known_error": "As it's run here, against 9 measured levels of interstitials (all in Si or Ge), this method was 0.13 eV off on average, or 12% of the gap (28% at worst), where guessing mid-gap is 26% off. Any that it didn't find in the gap (2) count as at its edge. That missed our pass mark, since it lacked over a fifth of the levels. It gave no value for 1 more. The tests of the method as it's run here weren't blind: the calculation, and our rules for which values count, were refined after results on those cases had been seen, though nothing was fitted to them."}, "values": {"host_band_gap_eV": 10.54, "stable_charges": [1, 0], "further_charges_may_be_stable": true, "transition_levels": [{"charges": "+1/0", "above_valence_band_eV": null, "below_conduction_band_eV": null}]}}, "DD-RSH-CAM": {"method": {"name": "DD-RSH-CAM supercell at one k-point, with the atoms relaxed from where r²SCAN left them after a search in PBEsol, and corrected for its size, with r²SCAN's changes of energy in a larger supercell of 152 atoms", "program": "Our DFT code, after the semilocal runs in VASP 6.6.1, with our own scripts for the search, the relaxations and the size correction", "known_error": "As it's run here, against 9 measured levels of interstitials (all in Si or Ge), this method was 0.23 eV off on average, or 20% of the gap (54% at worst), and mostly too high, where guessing mid-gap is 26% off. Any that it didn't find in the gap (2) count as at its edge. That missed our pass mark, since it lacked over a fifth of the levels. It gave no value for 1 more. The tests of the method as it's run here weren't blind: the calculation, and our rules for which values count, were refined after results on those cases had been seen, though nothing was fitted to them."}, "values": {"host_band_gap_eV": 15.53, "stable_charges": [1, 0], "further_charges_may_be_stable": true, "transition_levels": [{"charges": "+1/0", "above_valence_band_eV": null, "below_conduction_band_eV": null}]}}}, "agreement": "The functionals r²SCAN, HSE06 and DD-RSH-CAM agree that this defect can turn positive (a donor level), and that it is stable at a charge of +1 and 0. A level counts here however deep it is, and needn't dope the crystal. Further charges may be stable in each. No level has a value in two of them. Levels that aren't settled in r²SCAN, HSE06 and DD-RSH-CAM are left out of this comparison, and may differ more. These results aren't independent: the hybrids start from r²SCAN's structures and spins, or from each other's, and try no other charge, and r²SCAN takes HSE06's band edges.", "formation_energy_from_the_elements_in_mid_gap": {"about": "The guest comes from its element at 0 K, and any atom that it replaces returns to its own, so no compound limits their chemical potentials. The Fermi level is in the middle of HSE06's gap, and each method has its own lowest charge there. The elements have r²SCAN's structures and magnetic orders in each method, but for weak moments and moves worth under 0.05 eV, and any change that r²SCAN found in a larger supercell is added in each. Unless it's noted otherwise, the r²SCAN and rev-vdW-DF2 values are VASP's, shifted by our DFT code's difference from it on single points in r²SCAN. The HSE06 value comes from the same code and supercells as its levels, with no dispersion forces. The rev-vdW-DF2 value comes from single points in VASP on r²SCAN's structures and spins, at each charge within 0.5 eV of the lowest in r²SCAN. HSE06's and rev-vdW-DF2's formation energies haven't been checked against measurements.", "r²SCAN": {"program": "VASP, shifted towards our DFT code", "charge": 1, "energy_eV": -2.44}, "HSE06": {"program": "our DFT code", "charge": 1, "energy_eV": -2.25, "by_charge_with_fermi_level_at_valence_band_top_eV": {"+1": -7.52}}, "rev-vdW-DF2": {"program": "VASP, shifted towards our DFT code", "charge": 1, "energy_eV": -2.49}, "agreement": {"on_the_sign": "they agree", "spread_eV": 0.24, "spread_as_percent_of_the_mean_size": 10}}, "explaining_quantities": {"about": "These are for the first supercell, and the charges that came out stable, except those whose energy is only an estimate. Each functional relaxes from the last one's structure, and stops once it's predicted to gain under 8 meV more (16 in r²SCAN, after its first step), so distances may be a few hundredths of an Å off its own minimum, or still the last one's. One k-point can split bonds that should be equal, by as much as 6% for a soft centre in a narrow gap, and so a splitting of that size doesn't show a real distortion. A guest's move off its site may be false too. Orbitals are Kohn–Sham ones at the supercell's one k-point, which misses the band edges, and count from that functional's own valence-band top with no correction for the cell's charge, so they aren't transition levels. The nearest atoms needn't all be bonded.", "host_band_edges_on_r²SCAN's_structure_with_the_mean_potentials_aligned": {"r²SCAN": {"valence_band_top_eV": 0.0, "conduction_band_bottom_eV": 9.08}, "HSE06": {"valence_band_top_eV": -1.18, "conduction_band_bottom_eV": 9.34}}, "host_static_permittivity_in_r²SCAN_principal_values": [4.7, 4.7, 5.0], "r²SCAN": {"moments_and_shares": "within VASP's atomic spheres", "by_charge": {"+1": {"no_atom_moved_in_this_functional": true, "nearest_atoms_Å": {"F": [1.98, 1.99, 2.0, 2.14, 2.15, 2.17]}, "largest_move_of_a_host_atom_Å": 0.09, "the_cell's_moment_μB": 0, "highest_filled_orbital": {"eV": -0.17, "percent_on_the_guest": 0}, "lowest_empty_orbital": {"eV": 9.5, "percent_on_the_guest": 2}}}}, "HSE06": {"moments_and_shares": "Hirshfeld's and Voronoi's, in our DFT code", "by_charge": {"+1": {"nearest_atoms_Å": {"F": [1.99, 2.0, 2.0, 2.15, 2.15, 2.17]}, "largest_move_of_a_host_atom_Å": 0.08, "the_cell's_moment_μB": 0, "highest_filled_orbital": {"eV": -0.18, "percent_on_the_guest": 0}, "lowest_empty_orbital": {"eV": 10.96, "percent_on_the_guest": 2}}}}, "DD-RSH-CAM": {"moments_and_shares": "Hirshfeld's and Voronoi's, in our DFT code", "by_charge": {"+1": {"nearest_atoms_Å": {"F": [2.09, 2.1, 2.11, 2.11, 2.12, 2.14]}, "largest_move_of_a_host_atom_Å": 0.1, "the_cell's_moment_μB": 0, "highest_filled_orbital": {"eV": -0.2, "percent_on_the_guest": 0}, "lowest_empty_orbital": {"eV": 15.95, "percent_on_the_guest": 2}}}}}, "structure": {"host": {"relaxed_in": "r²SCAN", "relaxed_by": "our DFT code", "cell": {"a": 4.884, "c": 12.484}, "sites": [["Al", "6b", 0, 0, 0], ["F", "18e", 0.4135, 0, 0.25]], "starting_structure": "a measured one from the Crystallography Open Database"}, "defect_in_r²SCAN": {"supercell_vectors_Å": [[-4.884, -8.459, 0.0], [-9.768, 0.0, 0.0], [-4.884, -2.82, -8.323]], "the_16_nearest_atoms_from_the_guest_by_charge_Å": {"+1": [["F", 0.96, -1.68, 0.4], ["F", 0.97, 1.69, 0.4], ["F", -1.96, 0.01, 0.4], ["F", 1.37, -0.32, -1.61], ["F", -0.99, -1.03, -1.61], ["F", -0.42, 1.38, -1.62], ["Al", -0.01, 0.01, -2.78], ["F", -0.43, -1.39, 2.47], ["F", 1.41, 0.35, 2.47], ["F", -1.01, 1.07, 2.47], ["F", 2.85, 0.0, 0.41], ["F", -1.44, -2.46, 0.41], ["F", -1.43, 2.49, 0.41], ["Al", 2.48, -1.43, -0.64], ["Al", -2.5, -1.43, -0.64], ["Al", -0.01, 2.89, -0.64]]}}}, "notes": {"on all the methods": ["Charges from +1 to −1 were calculated, in a supercell of 64 atoms whose images lie 9.8 Å apart. There, at one mean-value k-point, away from Γ, VASP relaxed 14 defect structures with PBEsol, and then, with r²SCAN, the best at each charge that the defect held. A relaxation stops, often at its first step in the second functional, once it is predicted to gain under 4 meV more in the first or 8 meV in the second (16 after its first step), and that gain is counted. One that runs out of steps may have up to 50 meV left. The size correction (after Kumagai and Oba) uses a static permittivity of 4.7 to 5.0 by axis. Of the structures in PBEsol, 4 began from random places, at a charge of +1. Where PBEsol left other forms near the best there, the lowest few were relaxed in r²SCAN too. That stage found no clearly lower state that is counted.", "Only its likeliest places and some random ones were calculated, so a lower one may have been missed.", "A guest that takes a host atom's site, and leaves that atom between the others, can count as this defect too, but the search often misses such forms. The values aren't compared with those of the two as separate defects, which may cost less.", "Only the nearest neighbours are listed, so longer bonds may be left out.", "Every value leaves out spin–orbit coupling, which in r²SCAN hardly changes the host's gap.", "The host was relaxed with its symmetry kept. On a coarser k-mesh that both codes took, VASP's gap with the supercell's PAW files differs from our DFT code's in HSE06 by −0.041 eV (−0.4%), and in DD-RSH-CAM by −0.172 eV (−1.1%). The conduction-band bottom is set by our DFT code's gap, so depths below it from VASP's cells would change by as much against VASP's own.", "DD-RSH-CAM's share of exact exchange comes from the electronic permittivity in r²SCAN, and wasn't made self-consistent. Fitted to the screening in the random-phase approximation on r²SCAN's bands, its inverse range is 1.55 Å⁻¹.", "The search can still miss a lower structure. In 91 settled defects of a random sample, twelve further random starting structures at each charge that they held lowered the least energy at some Fermi level by over 0.1 eV in 11, in r²SCAN's first supercell. The median of those falls was 0.4 eV (17% of the gap), and the largest 1.9 eV. Counting unstable charges too, 27 of 424 states fell by over 0.1 eV. This record's values include no such further random structures.", "To scale any error here, 0.1 eV is 0.95% of this crystal's gap in HSE06. The tests and other runs of ours that the methods' notes cite mostly used earlier builds of the programs."], "on r²SCAN": ["Aligned by the mean electrostatic potential, HSE06's valence-band top lies 1.18 eV below r²SCAN's, and its conduction-band bottom 0.26 eV above r²SCAN's, whose gap is 9.08 eV with the supercell's settings. Unless it is said below, a deep level stays put while those edges move, so its depth changes by that edge's shift.", "With r²SCAN, VASP also relaxed the states that are stable or nearly so in a larger supercell, of 152 atoms whose images lie 12.5 Å apart, and corrected them likewise. That changed their energies by −0.02 eV at +1. The results include those changes, while the structures are the first cell's. Any other charge takes the change of the nearest one that was repeated. Counting from the valence-band top, the first cell alone gave (+1/0) not settled.", "The level (+1/0) isn't settled: at a charge of 0, the search for a trapped electron found, as its lowest, one that has at most a quarter of its orbital on any one atom, and whose depth this method can't give. Such a carrier can still be a small polaron that one atom shares with its neighbours. By r²SCAN or r²SCAN+rVV10, with the self-interaction taken out, most that we examined had over two thirds of their orbital on seven atoms. It isn't known whether the defect can turn negative.", "At a charge of +1, it has 6 F at 1.98 to 2.17 Å.", "From its element at 0 K, whatever else that would form, it costs 1.27 eV less.", "These further numbers aren't settled. At a charge of 0 the search for a trapped electron found one that is bound by 1.02 eV, but only 22% of it lies on its leading atom. The distortion that traps the electron costs 4.27 eV, so that its light would peak at 5.23 eV.", "These numbers aren't settled, and are only for information. With the Fermi level at the valence-band top, the formation energy came out at 3.83 eV or less at a charge of 0. A bound isn't a run's energy, but that of the next charge with a weakly bound carrier added.", "With the Fermi level at the valence-band top, the formation energy is 15.28 eV at a charge of −1. By these runs that charge is never stable, and in a larger cell the defect may not keep it.", "F₂ is taken as no richer than at 1000 K and 1 bar, and all else is at 0 K. With the Fermi level less than 6.43 eV above the valence-band top its energy is below zero, so it would form until it had pushed the Fermi level back.", "HSE06 often makes so wide a gap too narrow, by a few tenths of an eV or, in the widest, by over 2 eV, so levels may lie further from one edge or both than is given, and one just inside the true gap may be missed. The edges' error also passes into the formation energies of charged states, and of those with a shallow or localised carrier.", "The chemical potentials rest on energies at 0 K in r²SCAN, by our DFT code, of the elements, the host and any competing phases, each relaxed within its symmetry and searched for lower magnetic states in small cells. Those phases were picked from lists of known and predicted crystals by earlier calculations and learned potentials' estimates, so one may have been missed. Unmeasured cells that seem to be only the host with a little of the guest weren't counted."], "on HSE06": ["Our DFT code then relaxed the perfect cell and three of the defect's structures in HSE06, on the same lattice. The perfect cell's atoms moved by up to 0.01 Å, which gained 0.02 eV, and the defect's structures were given the same moves beforehand. The valence-band top and the gap of 10.54 eV are HSE06's by our DFT code for the crystal's own cell, whose atoms were relaxed likewise, but on a k-mesh and with its symmetry kept. That widened the gap by 0.03 eV.", "At each structure's end our DFT code searched for a lower electronic state, with the net spin free. The atoms were held in that search, so it can miss a state that is lower only once they have moved. For the states that count it found none more than 0.03 eV lower.", "With r²SCAN, VASP also relaxed the states that are stable or nearly so in a larger supercell, of 152 atoms whose images lie 12.5 Å apart, and corrected them likewise. That changed their energies by −0.02 eV at +1. HSE06 wasn't run in that cell, and its energies at those charges are given the same changes. Any other charge takes the change of the nearest one that was repeated.", "As the Fermi level rises through the gap, the defect's charge goes from +1 to 0. (+1/0) isn't settled: at a charge of 0, the search for a trapped electron found, as its lowest, one that has at most a quarter of its orbital on any one atom, and whose depth this method can't give. Such a carrier can still be a small polaron that one atom shares with its neighbours. By r²SCAN or r²SCAN+rVV10, with the self-interaction taken out, most that we examined had over two thirds of their orbital on seven atoms. It isn't known whether the defect can turn negative.", "Counting from the valence-band top, the study from r²SCAN's energies, in HSE06's gap of 10.52 eV on r²SCAN's structure, has (+1/0) not settled.", "At a charge of +1, it has 6 F at 1.99 to 2.17 Å.", "In HSE06 some of the charge is in a band at a charge of 0 and −1, so those are left out.", "The defect's own relaxation in HSE06 gained 0.01 eV at +1.", "These further numbers aren't settled. A state at a charge of 0 isn't counted, since some of the charge is in a band. If it is counted, then by HSE06's own states, at +1, 0 and −1, (+1/0) lies 0.10 eV below the conduction-band bottom. The energy of an electron in a wide orbital depends on the cell. At its one k-point, the perfect crystal's lowest empty level lies 0.59 eV above the conduction-band bottom, and the electron gains up to 0.19 eV by exchange with itself.", "HSE06 often makes so wide a gap too narrow, by a few tenths of an eV or, in the widest, by over 2 eV, so levels may lie further from one edge or both than is given, and one just inside the true gap may be missed."], "on DD-RSH-CAM": ["Our DFT code then relaxed the perfect cell and three of the defect's structures in DD-RSH-CAM, on the same lattice. The perfect cell's atoms moved by up to 0.14 Å, which gained 0.98 eV, and the defect's structures were given the same moves beforehand. The valence-band top and the gap of 15.53 eV are DD-RSH-CAM's by our DFT code for the crystal's own cell, whose atoms were relaxed likewise, but on a k-mesh and with its symmetry kept. That widened the gap by 0.12 eV. DD-RSH-CAM's share of exact exchange falls from 100% at short range to 51% at long range, which is the inverse of the crystal's electronic permittivity, and is half way between at 0.3 Å.", "At each structure's end our DFT code searched for a lower electronic state, with the net spin free. The atoms were held in that search, so it can miss a state that is lower only once they have moved. For the states that count it found none more than 0.03 eV lower.", "With r²SCAN, VASP also relaxed the states that are stable or nearly so in a larger supercell, of 152 atoms whose images lie 12.5 Å apart, and corrected them likewise. That changed their energies by −0.02 eV at +1. DD-RSH-CAM wasn't run in that cell, and its energies at those charges are given the same changes. Any other charge takes the change of the nearest one that was repeated.", "As the Fermi level rises through the gap, the defect's charge goes from +1 to 0. (+1/0) isn't settled: at a charge of 0, the search for a trapped electron found, as its lowest, one that has at most a quarter of its orbital on any one atom, and whose depth this method can't give. Such a carrier can still be a small polaron that one atom shares with its neighbours. By r²SCAN or r²SCAN+rVV10, with the self-interaction taken out, most that we examined had over two thirds of their orbital on seven atoms. It isn't known whether the defect can turn negative.", "Counting from the valence-band top, the study from r²SCAN's energies, in HSE06's gap of 10.5 eV, has (+1/0) not settled.", "At a charge of +1, it has 6 F at 2.09 to 2.14 Å.", "In DD-RSH-CAM some of the charge is in a band at a charge of 0 and −1, so those are left out.", "The defect's own relaxation in DD-RSH-CAM gained 0.02 eV at +1.", "These further numbers aren't settled. States at a charge of 0 and −1 aren't counted, since some of the charge is in a band. If they are counted, then by DD-RSH-CAM's own states, at +1, 0 and −1, (+1/0) lies 0.96 eV below the conduction-band bottom, and (0/−1) lies 0.37 eV below the conduction-band bottom. The energy of an electron in a wide orbital depends on the cell. At its one k-point, the perfect crystal's lowest empty level lies 0.61 eV above the conduction-band bottom, and the electron gains up to 1.02 eV by exchange with itself.", "In our tests on seven alkali halides, DD-RSH-CAM's gap was within 0.45 eV of the measured one in five, and 0.8 and 1.3 eV too wide in the two fluorides. So this gap may be too wide, and levels may lie nearer one edge or both than is given."]}, "run_times": ["HSE06 single point, with a search for lower states, in our DFT code (64 atoms): 109 s on 8 vCPUs (AMD EPYC).", "HSE06 relaxation, with a search for lower states, in our DFT code, 4 runs (64 to 65 atoms): 71 to 341 s each on 8 vCPUs (AMD EPYC, Intel Xeon).", "HSE06 band edges of the host in our DFT code (8 atoms): 6 s on 16 vCPUs (AMD EPYC).", "HSE06 relaxation of the host's own cell in our DFT code (8 atoms): 19 s on 8 vCPUs (AMD EPYC).", "HSE06 band edges of the host in our DFT code (8 atoms): 10 s on 8 vCPUs (AMD EPYC).", "DD-RSH-CAM single point, with a search for lower states, in our DFT code (64 atoms): 190 s on 8 vCPUs (AMD EPYC).", "DD-RSH-CAM relaxation, with a search for lower states, in our DFT code, 4 runs (64 to 65 atoms): 182 to 322 s each on 8 vCPUs (AMD EPYC).", "DD-RSH-CAM band edges of the host in our DFT code (8 atoms): 11 s on 16 vCPUs (AMD EPYC).", "DD-RSH-CAM relaxation of the host's own cell in our DFT code (8 atoms): 32 s on 8 vCPUs (AMD EPYC).", "DD-RSH-CAM band edges of the host in our DFT code (8 atoms): 18 s on 8 vCPUs (AMD EPYC).", "HSE06 single point of a reference in our DFT code (1 atoms): 10 s on 8 vCPUs (AMD EPYC).", "r²SCAN single point, with a search for lower states, in our DFT code, 2 runs (64 to 65 atoms): 21 to 30 s each on 8 vCPUs (AMD EPYC, Intel Xeon).", "r²SCAN single point of a reference in our DFT code (1 atoms): 5 s on 8 vCPUs (Intel Xeon)."]}